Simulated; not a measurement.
{"formula": "ZrTiFe4", "space_group": "F-43m", "property": "plasma frequency and Fermi velocity", "method": {"name": "r²SCAN", "program": "The DFT code and BoltzTraP2 26.3.1", "known_error": "In our tests on 28 metals, its plasma frequencies missed the measured ones by 13% in the median and were mostly too high, most of all in the magnets Fe and FeSn, at 1.7 and 2.6 times the measured."}, "notes": ["BoltzTraP2 interpolated the bands from 84 irreducible k-points. The sums over the Fermi surface are at 300 K, without spin–orbit coupling. The plasma frequency is Drude's, unscreened. All electrons are taken to have one mean free path λ, which isn't calculated. Correlations that make electrons heavier are left out.", "These are the figures of the magnetic order that is given, and can change much with that order.", "The remaining notes are on the crystal's structure and ground state.", "r²SCAN can give a metal moments that are too large, or that the real one lacks, and can choose the wrong order."], "caution": "The crystal's structure or ground state is in some doubt; see the notes after the results.", "structure": {"cell": {"a": 6.97}, "sites": [["Zr", "4a", 0, 0, 0], ["Ti", "4c", 0.25, 0.25, 0.25], ["Fe", "16e", 0.6247, 0.6247, 0.6247]], "relaxed_in": "r²SCAN", "starting_structure": "a calculated one from the Alexandria database"}, "values": {"plasma_frequency_eV": 3.92, "rms_fermi_velocity_1e5_m_per_s": 3.48, "resistivity_times_mean_free_path_1e-16_ohm_m2": 12.0, "spin_polarisation_of_current_percent": 17}, "ground_state": {"method": "r²SCAN", "program": "dft", "energy_above_hull_meV_per_atom": 0, "magnetic_order": "ferrimagnetic"}, "notes_on_the_results": {"notes": ["The mean plasma frequency is 2.99 eV for the majority spin and 2.53 eV for the minority spin, which add in squares. In these sums the two spins have 0.38 and 0.30 states per eV and atom, with root-mean-square velocities of 3.57 and 3.37 × 10⁵ m/s. With one relaxation time, the current's spin polarisation is 17%, in favour of the majority spin.", "The remaining notes are on the crystal's structure and ground state.", "Learned potentials relaxed some other structures of this formula and put them higher, and DFT didn't calculate them, so one may still be lower."]}, "run_times": {"this_property": ["r²SCAN single point with band energies, 2 runs (6 atoms, 1,024 k-points, spin-polarised): 21 s (bands at 45 k-points) and 21 s (bands at 84 k-points) on 4 vCPUs (AMD EPYC).", "r²SCAN single point with band energies (6 atoms, 1,024 k-points, bands at 320 k-points, spin-polarised): 17 s on 16 vCPUs (AMD EPYC).", "BoltzTraP2, band interpolation and Boltzmann transport, 2 runs (6 atoms, 9 bands): 7 s (45 irreducible k-points) and 8 s (84 irreducible k-points) on 4 vCPUs (Intel Xeon).", "Together these used 8.3 vCPU-minutes."]}}